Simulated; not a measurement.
{"formula": "Ba8Zr3Sb4O24", "space_group": "I4/mmm", "property": "electric field gradients and quadrupole couplings", "method": {"name": "r²SCAN", "program": "dft", "known_error": "In our tests on 74 crystals, 83 quadrupole couplings of various elements lay typically 10% from the measured ones, and within 25% four times in five, though small ones can be far off."}, "notes": ["The gradients are for atoms at rest. Vzz is the tensor's principal value of largest size. A coupling is the size of eQVzz/h, for the isotope's tabulated quadrupole moment Q (Stone, IAEA, INDC(NDS)-0833, 2021). A site's number counts its element's sites in the structure's order.", "Spin–orbit coupling is left out, which can move the gradients at and beside Sb. In our tests it moved some heavy elements' by next to nothing, and Bi's in Bi₂Se₃ by over half.", "The remaining notes are on the crystal's structure and ground state.", "The gap in r²SCAN is typically 20 to 30% too narrow, by our tests."], "structure": {"cell": {"a": 8.278, "c": 16.678}, "sites": [["Ba", "16m", 0.2332, 0.2332, 0.3819], ["Zr", "2a", 0, 0, 0], ["Zr", "4d", 0, 0.5, 0.25], ["Sb", "4c", 0, 0.5, 0], ["Sb", "4e", 0, 0, 0.2426], ["O", "4e", 0, 0, 0.1251], ["O", "4e", 0, 0, 0.3576], ["O", "8g", 0, 0.5, 0.1237], ["O", "8i", 0.2528, 0, 0], ["O", "8j", 0.2295, 0.5, 0], ["O", "16n", 0, 0.2458, 0.2438]], "relaxed_in": "r²SCAN", "starting_structure": "a calculated one from the Materials Project"}, "values": {"sites": {"Ba": {"Vzz_1e21_V_per_m2": -3.57, "asymmetry": 0.27, "isotope": "137Ba", "quadrupole_coupling_size_MHz": 20.4, "highest_NQR_line_MHz": 10.3}, "Zr1": {"Vzz_1e21_V_per_m2": 1.44, "asymmetry": 0.0, "isotope": "91Zr", "quadrupole_coupling_size_MHz": 6.12, "highest_NQR_line_MHz": 1.83}, "Zr2": {"Vzz_1e21_V_per_m2": -0.86, "asymmetry": 0.0, "isotope": "91Zr", "quadrupole_coupling_size_MHz": 3.65, "highest_NQR_line_MHz": 1.1}, "Sb1": {"Vzz_1e21_V_per_m2": -28.6, "asymmetry": 0.1, "Vzz_axis": "at right angles to c (towards a neighbouring O)", "isotope": "121Sb", "quadrupole_coupling_size_MHz": 375, "highest_NQR_line_MHz": 112}, "Sb2": {"Vzz_1e21_V_per_m2": -15.6, "asymmetry": 0.0, "Vzz_axis": "along c (towards a neighbouring O)", "isotope": "121Sb", "quadrupole_coupling_size_MHz": 205, "highest_NQR_line_MHz": 61.5}, "O1": {"Vzz_1e21_V_per_m2": 8.4, "asymmetry": 0.0, "isotope": "17O", "quadrupole_coupling_size_MHz": 5.2, "highest_NQR_line_MHz": 1.56}, "O2": {"Vzz_1e21_V_per_m2": 9.31, "asymmetry": 0.0, "isotope": "17O", "quadrupole_coupling_size_MHz": 5.76, "highest_NQR_line_MHz": 1.73}, "O3": {"Vzz_1e21_V_per_m2": 5.97, "asymmetry": 0.23, "isotope": "17O", "quadrupole_coupling_size_MHz": 3.7, "highest_NQR_line_MHz": 1.1}, "O4": {"Vzz_1e21_V_per_m2": 5.89, "asymmetry": 0.07, "isotope": "17O", "quadrupole_coupling_size_MHz": 3.65, "highest_NQR_line_MHz": 1.09}, "O5": {"Vzz_1e21_V_per_m2": 9.8, "asymmetry": 0.04, "isotope": "17O", "quadrupole_coupling_size_MHz": 6.07, "highest_NQR_line_MHz": 1.82}, "O6": {"Vzz_1e21_V_per_m2": 7.02, "asymmetry": 0.03, "isotope": "17O", "quadrupole_coupling_size_MHz": 4.34, "highest_NQR_line_MHz": 1.3}}}, "ground_state": {"method": "r²SCAN", "program": "dft", "energy_above_hull_meV_per_atom": 0, "magnetic_order": "none"}, "notes_on_the_results": {"notes": ["By Löwdin's projections, Sb1's p orbital along the axis of Vzz holds 0.61 electrons, and the two across it 0.60 each on average; Sb2's p orbital along the axis of Vzz holds 0.60 electrons, and the two across it 0.60 each on average. These counts move charge from anions to cations, so they compare only between sites with like neighbours, and to about 0.03 electron. In our tests an imbalance of under 0.2 electron followed the gradient poorly."]}, "run_times": {"this_property": ["r²SCAN single point with electric field gradients (39 atoms, 75 k-points): 12 s on 16 vCPUs (AMD EPYC).", "r²SCAN single point (39 atoms, 75 k-points): 22 s on 16 vCPUs (AMD EPYC).", "Together these used 9.1 vCPU-minutes."]}}